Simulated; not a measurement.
{"formula": "MgGa2S4", "space_group": "C2/c", "property": "the electronic and static permittivities, Born charges and optical vibrations at Γ", "method": {"name": "the dielectric response, starting from the crystal as relaxed in r²SCAN+D4", "program": "our DFT code", "run_in": "r²SCAN+D4", "as_run": ["Our DFT code calculated the response to a field by perturbation theory in r²SCAN, and the vibrations at Γ from displacements in r²SCAN+D4, for the relaxed crystal."], "by_quantity": ["birefringence: r²SCAN, of the electrons alone, at long wavelengths; in size", "electronic permittivity: r²SCAN", "refractive index: r²SCAN, of the electrons alone, at long wavelengths"], "in_general": "Perturbation theory gives the electronic permittivity and, except in most magnets, the Born charges. Where it can't take the ground state's functional, another stands in. Harmonic vibrations give the ions' part. Against measurements, r²SCAN's electronic permittivity was typically 5% off (HSE06's 2%), at worst 31% high or 66% low, and the top frequency 3%. Across 120 crystals, r²SCAN's static permittivity was typically 4% off below 20, and 21% above. Our DFT code gives the electrons' response and force constants. A repeat uses VASP. Our own scripts take slopes where runs give only forces or Berry phases, impose symmetry and sum rules, find the modes, and apply Gonze and Lee's formulas."}, "notes": ["Our DFT code calculated the response to a field by perturbation theory in r²SCAN, and the vibrations at Γ from displacements in r²SCAN+D4, for the relaxed crystal."], "structure": {"cell": {"a": 12.737, "b": 22.532, "c": 6.386, "beta": 108.67}, "sites": [["Mg", "4e", 0, 0.0437, 0.25], ["Mg", "4e", 0, 0.2178, 0.25], ["Mg", "4e", 0, 0.8702, 0.25], ["Ga", "8f", 0.1848, 0.2995, 0.854], ["Ga", "8f", 0.2084, 0.375, 0.3815], ["Ga", "8f", 0.2121, 0.4597, 0.8823], ["S", "8f", 0.1074, 0.0441, 0.9812], ["S", "8f", 0.1087, 0.1318, 0.481], ["S", "8f", 0.1163, 0.3016, 0.4878], ["S", "8f", 0.1276, 0.2164, 0.9952], ["S", "8f", 0.1264, 0.382, -0.0001], ["S", "8f", 0.1342, 0.4593, 0.4989]], "relaxed_in": "r²SCAN+D4", "starting_structure": "a calculated one from the Materials Project"}, "values": {"electronic_permittivity": "5.21 (in r²SCAN)", "static_permittivity": 9.2, "refractive_index": "2.282 (in r²SCAN)", "birefringence": "0.067 (in r²SCAN)", "lowest_optical_vibration_at_Γ_in_cm⁻¹": 58, "highest_vibration_at_Γ_without_the_longitudinal_shift_in_cm⁻¹": 454, "highest_vibration_at_Γ_with_the_longitudinal_shift_in_cm⁻¹": 454}, "notes_on_the_results": {"notes": ["Electronic permittivity ε∞, with the ions held: 5.21 along b, and from 5.06 to 5.36 in the plane of a and c, with a mean of 5.21. Well below the gap and above the vibrations, the mean gives a refractive index of 2.282, and the birefringence is 0.067.", "Born charges in e, as means over directions, with their range over an element's sites: Mg +2.21 to +2.55, Ga +2.49 to +2.59, S −1.93 to −1.79.", "Static permittivity, with the ions free and the cell held: 9.46 along b, and from 8.83 to 9.46 in the plane of a and c, with a mean of 9.25. Of the 4.04 that the ions add to the mean, 0.30 comes from the vibration at 300 cm⁻¹ (kinetic energy 52% S, 27% Ga and 21% Mg). The lowest vibration that adds 0.1 or more is at 83 cm⁻¹ (64% S, 19% Ga and 17% Mg), and adds 0.13. The polar vibrations' mean frequency, weighted by what each adds and taken over inverse squares, is 175 cm⁻¹.", "Optical vibrations at Γ, without the longitudinal shift, run from 58 to 454 cm⁻¹, and number 123. The lowest one's kinetic energy is 71% Ga and 29% S, and the highest one's 77% S and 23% Ga. With the field that a long polar wave brings, the polar vibrations reach 448 cm⁻¹ at most, so the highest frequency is still the 454 of one that isn't polar."]}, "run_times": {"this_calculation": ["Our DFT code, r²SCAN+D4 finite-difference Γ-point phonons with their ground state (42 atoms, 20 k-points): 15 min on 16 vCPUs (Intel Xeon).", "Our DFT code, r²SCAN DFPT permittivity and Born charges with their ground state (42 atoms, 20 k-points, 20-point k-mesh for the density and further k-points of its own for the field's response): 2.2 min on 16 vCPUs (Intel Xeon).", "Together these used 4.5 vCPU-hours."]}}